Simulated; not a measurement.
{"formula": "C10H16O4S2", "space_group": "P-1", "property": "electric field gradients and quadrupole couplings", "method": {"name": "r²SCAN+rVV10", "program": "dft", "known_error": "In our tests on 74 crystals, 83 quadrupole couplings of various elements lay typically 10% from the measured ones, and within 25% four times in five, though small ones can be far off."}, "notes": ["The gradients are for atoms at rest. Vzz is the tensor's principal value of largest size. A coupling is the size of eQVzz/h, for the isotope's tabulated quadrupole moment Q (Stone, IAEA, INDC(NDS)-0833, 2021). A site's number counts its element's sites in the structure's order.", "Our tests had no ²H. Where water or a CH₃, NH₃ or NH₄ group turns, a measured coupling is an average, and can be far smaller.", "The remaining notes are on the crystal's structure and ground state.", "In a crystal of molecules, the gap in r²SCAN+rVV10 was typically 35 to 45% narrower than by G₀W₀ in our tests."], "caution": "Some of these results are doubtful; see the notes after them.", "structure": {"cell": {"a": 5.231, "b": 6.671, "c": 8.869, "alpha": 72.28, "beta": 74.31, "gamma": 84.94}, "sites": [["C", "2i", 0.1317, 0.4504, 0.2368], ["C", "2i", 0.168, 0.5482, 0.6954], ["C", "2i", 0.1623, 0.8939, 0.1501], ["C", "2i", 0.2687, 0.7517, 0.5666], ["C", "2i", 0.2992, 0.8829, 0.2807], ["H", "2i", 0.0529, 0.1008, 0.8047], ["H", "2i", 0.1942, 0.3186, 0.1858], ["H", "2i", 0.2324, 0.4332, 0.3331], ["H", "2i", 0.2098, 0.8885, 0.6116], ["H", "2i", 0.2284, 0.4173, 0.6431], ["H", "2i", 0.2308, 0.0333, 0.0472], ["H", "2i", 0.2646, 0.525, 0.7946], ["H", "2i", 0.4844, 0.7529, 0.5221], ["O", "2i", 0.1545, 0.7769, 0.4293], ["O", "2i", 0.4844, 0.043, 0.7439], ["S", "2i", 0.2636, 0.6752, 0.0643]], "relaxed_in": "r²SCAN+rVV10", "starting_structure": "a measured one from the Crystallography Open Database"}, "values": {"sites": {"C1": {"Vzz_1e21_V_per_m2": 2.24, "asymmetry": 0.28}, "C2": {"Vzz_1e21_V_per_m2": -0.87, "asymmetry": 0.87}, "C3": {"Vzz_1e21_V_per_m2": 2.23, "asymmetry": 0.8}, "C4": {"Vzz_1e21_V_per_m2": 5.0, "asymmetry": 0.11}, "C5": {"Vzz_1e21_V_per_m2": -3.63, "asymmetry": 0.93}, "H1": {"Vzz_1e21_V_per_m2": 2.64, "asymmetry": 0.04, "isotope": "2H", "quadrupole_coupling_size_MHz": 0.183, "highest_NQR_line_MHz": 0.139}, "H2": {"Vzz_1e21_V_per_m2": 2.73, "asymmetry": 0.05, "isotope": "2H", "quadrupole_coupling_size_MHz": 0.189, "highest_NQR_line_MHz": 0.144}, "H3": {"Vzz_1e21_V_per_m2": 2.78, "asymmetry": 0.03, "isotope": "2H", "quadrupole_coupling_size_MHz": 0.192, "highest_NQR_line_MHz": 0.146}, "H4": {"Vzz_1e21_V_per_m2": 2.68, "asymmetry": 0.06, "isotope": "2H", "quadrupole_coupling_size_MHz": 0.185, "highest_NQR_line_MHz": 0.142}, "H5": {"Vzz_1e21_V_per_m2": 2.74, "asymmetry": 0.05, "isotope": "2H", "quadrupole_coupling_size_MHz": 0.189, "highest_NQR_line_MHz": 0.144}, "H6": {"Vzz_1e21_V_per_m2": 2.7, "asymmetry": 0.03, "isotope": "2H", "quadrupole_coupling_size_MHz": 0.186, "highest_NQR_line_MHz": 0.141}, "H7": {"Vzz_1e21_V_per_m2": 2.68, "asymmetry": 0.04, "isotope": "2H", "quadrupole_coupling_size_MHz": 0.185, "highest_NQR_line_MHz": 0.141}, "H8": {"Vzz_1e21_V_per_m2": 2.71, "asymmetry": 0.07, "isotope": "2H", "quadrupole_coupling_size_MHz": 0.187, "highest_NQR_line_MHz": 0.144}, "O1": {"Vzz_1e21_V_per_m2": 15.0, "asymmetry": 0.34, "Vzz_axis": "at 32° to its shortest bond (to C)", "isotope": "17O", "quadrupole_coupling_size_MHz": 9.29, "highest_NQR_line_MHz": 2.73}, "O2": {"Vzz_1e21_V_per_m2": -14.6, "asymmetry": 0.03, "Vzz_axis": "at 89° to its shortest bond (to C)", "isotope": "17O", "quadrupole_coupling_size_MHz": 9.05, "highest_NQR_line_MHz": 2.72}, "S": {"Vzz_1e21_V_per_m2": -27.4, "asymmetry": 0.63, "isotope": "33S", "quadrupole_coupling_size_MHz": 46.0, "highest_NQR_line_MHz": 24.5}}}, "ground_state": {"method": "r²SCAN+rVV10", "program": "dft", "energy_above_hull_meV_per_atom": 146, "magnetic_order": "none"}, "notes_on_the_results": {"notes": ["By Löwdin's projections, O1's p orbital along the axis of Vzz holds 1.28 electrons, and the two across it 1.71 each on average; O2's p orbital along the axis of Vzz holds 1.81 electrons, and the two across it 1.48 each on average. These counts move charge from anions to cations, so they compare only between sites with like neighbours, and to about 0.03 electron. In our tests such counts followed large changes of a gradient, but not always those of about 10%.", "Where the asymmetry is near 1, Vzz's sign and axis say little.", "The remaining notes are on the crystal's structure and ground state.", "Its volume ends 6% smaller than in the measured structure from which it began. The calculation leaves out thermal and zero-point expansion."]}, "run_times": {"this_property": ["r²SCAN+rVV10 single point with electric field gradients (32 atoms, 160 k-points): 12 s on 16 vCPUs (AMD EPYC).", "r²SCAN+rVV10 single point (32 atoms, 160 k-points): 19 s on 16 vCPUs (AMD EPYC).", "Together these used 8.3 vCPU-minutes."]}}